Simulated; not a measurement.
{"formula": "SrSnO3", "space_group": "Imma", "property": "phonon spectrum", "method": {"name": "harmonic phonons by finite displacements in r²SCAN", "program": "Our DFT code for the forces and phonopy 4.13 for the interpolation, with our own scripts for the force constants and sums", "known_error": "In our tests of r²SCAN, 11 of 136 crystals with a measured structure had an imaginary mode, and in 7 crystals whose lowest mode was at 20i to 73i cm⁻¹, VASP's lay within 9 cm⁻¹ of it."}, "notes": ["The force constants are from frozen waves at 5 distinct wavevectors, on a superlattice that is at least 11 Å across.", "The LO–TO splitting is from Born charges and ε∞ found by perturbation theory in our DFT code with r²SCAN.", "The zone's boundary is listed only where a wave doubles the cell.", "The dispersion's lines are in the reciprocal axes of the conventional cell, and run from Γ up to the wave that doubles the primitive cell. A point with * is interpolated, which is least sure for the lowest branches, and can make a real mode imaginary. At ζ = 0 the longitudinal modes have their shift for that direction.", "A negative frequency is an imaginary one.", "Wavevectors q are in the reciprocal axes of the conventional cell. After ≡ comes the shortest equivalent one.", "The values leave out spin–orbit coupling.", "The remaining notes are on the crystal's structure and ground state.", "The gap in r²SCAN is typically 20 to 30% too narrow, by our tests."], "caution": "Some of these results are doubtful; see the notes after them.", "values": {"has_imaginary_modes": true, "most_imaginary_frequency_cm-1": -68, "most_imaginary_at": "q = (0, 0, 1) ≡ (0, 1, 0)", "highest_frequency_cm-1": 764, "optical_frequencies_at_gamma_cm-1": [73, 81, 116, 139, 143, 144, 152, 166, 209, 236, 248, 248, 256, 259, 283, 285, 301, 344, 365, 376, 411, 512, 513, 635, 640, 661, 764], "frequencies_at_zone_boundary_cm-1": {"q = (0, 0, 1) ≡ (0, 1, 0)": [-68, 82, 94, 126, 127, 128, 137, 147, 150, 157, 201, 218, 220, 261, 274, 276, 282, 295, 303, 335, 342, 394, 421, 442, 517, 633, 635, 654, 699, 749], "q = (0, 1/2, 1/2)": [66, 83, 94, 98, 116, 120, 131, 154, 171, 193, 195, 197, 213, 217, 255, 258, 290, 294, 319, 322, 338, 353, 438, 450, 584, 588, 592, 593, 756, 757], "q = (1/2, 1/2, 0)": [72, 72, 102, 102, 126, 126, 157, 157, 186, 186, 204, 204, 245, 245, 249, 249, 272, 272, 328, 328, 370, 370, 409, 409, 588, 588, 603, 603, 753, 753], "q = (1/2, 0, 1/2)": [90, 99, 102, 108, 111, 126, 129, 134, 159, 179, 211, 225, 234, 251, 267, 270, 287, 289, 309, 327, 342, 358, 429, 447, 514, 637, 645, 649, 712, 741]}, "dispersion_cm-1": {"(ζ, 0, 0)": {"ζ = 0": [0, 0, 0, 73, 81, 139, 143, 144, 152, 153, 166, 211, 236, 248, 248, 259, 283, 285, 301, 344, 365, 376, 392, 411, 512, 513, 640, 661, 735, 764], "ζ = 1/2*": [73, 82, 104, 114, 120, 125, 143, 158, 167, 175, 200, 227, 248, 251, 258, 261, 274, 277, 286, 342, 359, 381, 407, 417, 552, 598, 609, 637, 744, 753], "ζ = 1": [-68, 82, 94, 126, 127, 128, 137, 147, 150, 157, 201, 218, 220, 261, 274, 276, 282, 295, 303, 335, 342, 394, 421, 442, 517, 633, 635, 654, 699, 749]}, "(0, ζ, 0)": {"ζ = 0": [0, 0, 0, 73, 81, 116, 139, 143, 152, 162, 166, 209, 236, 248, 256, 259, 274, 283, 285, 344, 365, 376, 411, 420, 512, 513, 635, 661, 731, 764], "ζ = 1/2*": [-54, 69, 98, 104, 112, 122, 138, 146, 154, 156, 181, 213, 218, 258, 262, 272, 275, 282, 290, 340, 355, 401, 403, 430, 513, 569, 633, 656, 715, 760], "ζ = 1": [-68, 82, 94, 126, 127, 128, 137, 147, 150, 157, 201, 218, 220, 261, 274, 276, 282, 295, 303, 335, 342, 394, 421, 442, 517, 633, 635, 654, 699, 749]}, "(0, 0, ζ)": {"ζ = 0": [0, 0, 0, 73, 81, 116, 139, 143, 144, 152, 175, 209, 236, 248, 248, 256, 270, 285, 301, 312, 365, 376, 411, 458, 512, 513, 635, 640, 748, 764], "ζ = 1/2*": [55, 88, 94, 102, 111, 129, 144, 151, 154, 170, 195, 199, 222, 238, 246, 274, 283, 284, 304, 340, 347, 347, 434, 456, 555, 584, 591, 639, 749, 756], "ζ = 1": [-68, 82, 94, 126, 127, 128, 137, 147, 150, 157, 201, 218, 220, 261, 274, 276, 282, 295, 303, 335, 342, 394, 421, 442, 517, 633, 635, 654, 699, 749]}}, "density_of_states": {"bin_width_cm-1": 40, "percent_of_modes": [0, 3, 14, 11, 8, 8, 11, 8, 7, 3, 5, 1, 0, 3, 3, 5, 2, 0, 6, 1], "percent_imaginary": 0.3}, "mean_frequency_cm-1": null, "zero_point_energy_meV_per_atom": null, "vibrational_entropy_J_per_K_mol_atoms": null, "isochoric_heat_capacity_J_per_K_mol_atoms": null}, "structure": {"cell": {"a": 5.717, "b": 8.051, "c": 5.763}, "sites": [["Sr", "4e", 0, 0.25, 0.4927], ["Sn", "4a", 0, 0, 0], ["O", "4e", 0, 0.25, 0.9268], ["O", "8g", 0.25, 0.0402, 0.25]], "relaxed_in": "r²SCAN", "starting_structure": "a calculated one from the Materials Project"}, "ground_state": {"method": "r²SCAN", "program": "our DFT code", "energy_above_hull_meV_per_atom": 0, "magnetic_order": "none"}, "notes_on_the_results": {"notes": ["There are imaginary modes at 1 of the 5 wavevectors that were calculated. The lowest calculated mode is 68i cm⁻¹ at the zone-boundary point q = (0, 0, 1) ≡ (0, 1, 0). It has 59% of its kinetic energy on O and 41% on Sr. O moves furthest. So the crystal would distort at 0 K, unless zero-point motion prevents it. Heat can make such a structure stable, which harmonic phonons can't show.", "The optical frequencies at Γ are without the shift of the longitudinal modes, which takes none above the highest.", "The sums over the modes don't count as values, since they need every mode to be real. With every imaginary mode, which is 0.3% of all, taken as a real one of the same size, the sums over the zone give a mean frequency of 309 cm⁻¹, a zero-point energy of 57.5 meV per atom, and at 298 K an entropy of 23.0 and a heat capacity of 20.2 J/(K·mol of atoms). The lowest gap in the spectrum runs from 459 to 512 cm⁻¹."]}, "run_times": {"this_property": ["Our DFT code, r²SCAN single point, 13 runs (10 atoms, 128 k-points): 11 to 18 s each on 4 vCPUs (AMD EPYC), summing to 3.7 min.", "Our DFT code, r²SCAN single point, 33 runs (20 atoms, 64 k-points): 10 to 17 s each on 16 vCPUs (AMD EPYC), summing to 6.7 min.", "Our DFT code, r²SCAN DFPT permittivity and Born charges with their ground state (10 atoms, 5×5×5 k-mesh, further k-points of its own for the field's response): 14 s on 16 vCPUs (AMD EPYC).", "phonopy, phonon spectrum and thermal properties from given force constants (10 atoms): 4 s on 4 vCPUs (Intel Xeon).", "phonopy, phonon density of states from given force constants (10 atoms): 2 s on 4 vCPUs (Intel Xeon).", "phonopy, phonon dispersion from given force constants (10 atoms): 1 s on 4 vCPUs (AMD EPYC).", "Together these used 2.1 vCPU-hours."]}}